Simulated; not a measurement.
{"formula": "Na3GaB4O9", "space_group": "P2_1/m", "property": "band gap under pressure", "method": {"name": "r²SCAN, from cells of slightly less and more volume with the shape and atoms relaxed, at 0 K", "program": "dft", "known_error": "In our tests of r²SCAN on nine mostly stiff crystals without moments, the gap's dE/d ln V was on average 1.0 eV from the measured one and its dE/dP 7 meV per GPa, though a soft crystal's error per GPa can be many times that."}, "notes": ["The remaining notes are on the crystal's structure and ground state.", "The gap in r²SCAN is typically 20 to 30% too narrow, by our tests."], "values": {"gap_slope_with_pressure_meV_per_GPa": 78.7, "gap_slope_with_log_volume_eV": -4.77, "least_direct_gap_slope_with_log_volume_eV": -4.77, "hydrostatic_bulk_modulus_GPa": 60.6}, "structure": {"cell": {"a": 6.216, "b": 8.688, "c": 6.794, "beta": 99.28}, "sites": [["Na", "2e", 0.0767, 0.25, 0.0045], ["Na", "4f", 0.2477, 0.5332, 0.3231], ["Ga", "2e", 0.2925, 0.25, 0.6343], ["B", "2e", 0.484, 0.25, 0.2798], ["B", "2e", 0.6229, 0.25, 0.9719], ["B", "4f", 0.2541, 0.5446, 0.7804], ["O", "2e", 0.2824, 0.25, 0.3635], ["O", "2e", 0.4335, 0.25, 0.0656], ["O", "2e", 0.576, 0.25, 0.7586], ["O", "4f", 0.137, 0.0867, 0.72], ["O", "4f", 0.2346, 0.6106, 0.9602], ["O", "4f", 0.3839, 0.6081, 0.6553]], "relaxed_in": "r²SCAN", "starting_structure": "a measured one from the Crystallography Open Database"}, "ground_state": {"method": "r²SCAN", "program": "dft", "energy_above_hull_meV_per_atom": 0, "band_gap_eV": 5.17, "magnetic_order": "none"}, "notes_on_the_results": {"notes": ["With 2% less and more volume (steps of 0.02 in ln V), and the shape and atoms relaxed, the pressure changes by +1.28 and −1.15 GPa, which is a bulk modulus of 60.6 GPa. Each 1% of volume changes a by 0.35%, b by 0.27% and c by 0.32%, and the angles too.", "The r²SCAN gap changes by +97 meV when squeezed and by −94 meV when stretched, so dE/d ln V is −4.77 eV and dE/dP is 78.7 meV per GPa.", "The gap stays direct, so the least direct gap has nearly the same slope."]}, "run_times": {"this_property": ["r²SCAN relaxation in a fixed cell, 7 runs (34 atoms, 108 k-points): from 22 s (4 steps) to 37 s (3 steps) on 16 vCPUs (AMD EPYC), summing to 3.6 min.", "r²SCAN single point with band energies, 3 runs (34 atoms, 36 k-points, bands at 55 k-points): 14 to 16 s each on 16 vCPUs (AMD EPYC), summing to 45 s.", "Together these used 70 vCPU-minutes."]}}